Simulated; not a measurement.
{"formula": "ZrMo2O8", "space_group": "Pmn2_1", "property": "Seebeck coefficient against doping and temperature", "of": {"carriers": "electrons"}, "method": {"name": "Boltzmann equation at a constant relaxation time, on HSE06's bands with spin–orbit coupling, as our own script fitted them to its levels and r²SCAN's", "program": "The DFT code and BoltzTraP2 26.3.1", "known_error": "In our only tests with gaps over 1 eV in r²SCAN, on three oxides and TiCoSb, whose gaps reach 2.2 eV, it fell short of all 14 measured coefficients, typically by a third. Our checks add no k-points between the lines that a note describes, so a value can occasionally be off by several times what they show, above all where many bands cross near an edge, as in a supercell."}, "notes": ["Each mass is that of one parabolic band with as many electrons and the same conductivity or Seebeck coefficient.", "The values without an axis are for grains of all orientations side by side.", "While one sign of carrier conducts, the coefficient depends on how the relaxation time changes with energy, and not on its length. The second set of values has scattering in proportion to the density of states, which in doped crystals missed measurements by more, nearly always falling short, and sometimes had the wrong sign.", "The highest power factor is sought among the dopings of 10¹⁷ to 10²¹ per cm³ that give the coefficient the carriers' own sign, and leave the Fermi level within 0.5 eV of the gap.", "Doping only moves the Fermi level in the static crystal's bands, which is crude at 10²¹ per cm³. Phonon drag and polarons are left out, and whether the crystal can be so doped or so heated isn't calculated.", "The remaining notes are on the crystal's structure and ground state.", "A real form can lie above another if it is made at high pressure or temperature. DFT can also misrank two forms, as r²SCAN puts rutile above anatase, and hcp Co above bcc.", "In a wide-gap oxide of Ti, V, Nb, Ta, Mo or W, the gap in r²SCAN is typically 0 to 15% below the measured edge of absorption, by our tests."], "caution": "The crystal's structure or ground state is in some doubt; see the notes after the results.", "values": {"net_doping_per_cm3": [1e+18, 1e+19, 1e+20, 1e+21], "seebeck_coefficient_microvolt_per_K": {"300 K": [-483, -288, -116, -30], "600 K": [-577, -379, -192, -69], "900 K": [-644, -446, -255, -106]}, "seebeck_coefficient_with_scattering_by_density_of_states_microvolt_per_K": {"300 K": [-433, -239, -74, 47], "600 K": [-516, -319, -131, 27], "900 K": [-572, -374, -180, -8]}, "seebeck_coefficient_by_axis_microvolt_per_K": {"a": {"300 K": [-484, -289, -118, -26], "600 K": [-577, -380, -192, -63], "900 K": [-642, -444, -252, -99]}, "b": {"300 K": [-481, -285, -113, 8], "600 K": [-566, -368, -179, -31], "900 K": [-623, -425, -231, -73]}, "c": {"300 K": [-482, -287, -116, -51], "600 K": [-582, -385, -200, -91], "900 K": [-658, -460, -270, -126]}}, "conductivity_over_relaxation_time_1e18_per_ohm_m_s": {"300 K": [0.03, 0.3, 2.8, 15], "600 K": [0.026, 0.26, 2.4, 13], "900 K": [0.019, 0.19, 1.8, 11]}, "conductivity_over_relaxation_time_by_axis_1e18_per_ohm_m_s": {"a": {"300 K": [0.043, 0.42, 4.0, 21], "600 K": [0.037, 0.36, 3.4, 19], "900 K": [0.027, 0.27, 2.5, 15]}, "b": {"300 K": [0.019, 0.19, 1.8, 6.8], "600 K": [0.016, 0.15, 1.4, 6.0], "900 K": [0.011, 0.11, 0.97, 4.9]}, "c": {"300 K": [0.03, 0.29, 2.7, 17], "600 K": [0.025, 0.25, 2.4, 15], "900 K": [0.02, 0.2, 1.9, 13]}}, "fermi_level_above_the_conduction_band_bottom_eV": {"300 K": [-0.08, -0.02, 0.07, 0.28], "600 K": [-0.22, -0.1, 0.04, 0.25], "900 K": [-0.4, -0.22, -0.03, 0.2]}, "conductivity_mass_in_electron_masses": {"300 K": [0.93, 0.93, 0.99, 1.9], "600 K": [1.1, 1.1, 1.2, 2.1], "900 K": [1.5, 1.5, 1.6, 2.5]}, "seebeck_mass_in_electron_masses": {"300 K": [0.92, 0.92, 0.93, 1.0], "600 K": [0.95, 0.95, 0.97, 1.2], "900 K": [1.1, 1.1, 1.1, 1.3]}, "highest_power_factor_over_relaxation_time_1e10_W_per_m_K2_s": {"300 K": 3.9, "600 K": 9.3, "900 K": 14}, "doping_at_that_power_factor_per_cm3": {"300 K": 7e+19, "600 K": 2e+20, "900 K": 4e+20}, "seebeck_coefficient_at_that_power_factor_microvolt_per_K": {"300 K": -143, "600 K": -154, "900 K": -163}, "gap_of_these_bands_eV": 4.63}, "structure": {"cell": {"a": 5.908, "b": 7.342, "c": 9.194}, "sites": [["Zr", "2a", 0, 0.2389, 0], ["Mo", "2a", 0, 0.078, 0.4012], ["Mo", "2a", 0, 0.5459, 0.676], ["O", "2a", 0, 0.1268, 0.2119], ["O", "2a", 0, 0.2756, 0.4991], ["O", "2a", 0, 0.3494, 0.7951], ["O", "2a", 0, 0.7238, 0.7929], ["O", "4b", 0.2433, 0.9453, 0.447], ["O", "4b", 0.2455, 0.4196, 0.0725]], "relaxed_in": "r²SCAN", "starting_structure": "a calculated one from the Materials Project"}, "ground_state": {"method": "r²SCAN", "program": "dft", "energy_above_hull_meV_per_atom": 8, "magnetic_order": "none"}, "notes_on_the_results": {"notes": ["The bands are r²SCAN's, corrected by a fit to HSE06's own levels at 36 k-points. Near the edges the fit misses a point that is left out of it by about 3 meV, on average.", "The bands have a gap of 4.63 eV.", "Within 0.3 eV of their bottom, the conduction bands have minima at the zone-boundary point k = (0, 0.5, 0) (one valley). Here k is in the reciprocal axes of the conventional cell. Valleys with a barrier of under 15 meV between them count as one. Where two bands cross, the interpolation can make the crossing look like a valley.", "The sums count the calculated bands' states within 1.2 eV of the band edges, with BoltzTraP2's limit on the Fermi function's argument (fd._FD_XMAX) set to 60. For the second set, our script finds the mean squared velocity at each energy in bins of 0.005 meV, on up to eight randomly shifted k-meshes.", "BoltzTraP2 interpolated the bands from 319 k-points that symmetry leaves distinct, and misses further points near the edges by about 1 meV. The crystal's lattice planes lie up to 9.2 Å apart, so each k-point near a band edge was put on a line of 12 across the zone, at right angles to those planes. As a check, the sums were repeated with lines of half as many, and with a Fourier series that is smoother from one line to the next, each time with other random shifts. That changes the given tables of Seebeck coefficients and conductivities by 3% or less, with a coefficient's size taken as at least 86 μV/K and at most 500.", "The remaining notes are on the crystal's structure and ground state.", "The crystal lies 8 meV per atom above another structure of this formula, a measured one (COD 1540280) in space group C2/c."]}, "run_times": {"this_property": ["r²SCAN+SOC single point with band energies, 8 runs (22 atoms, 24 k-points): from 32 s (bands at 6 k-points) to 3.2 min (bands at 75 k-points) on 16 vCPUs, summing to 12 min.", "Gaussian-process model of a hybrid's correction to the bands, 3 runs: 1 to 3 s each on 4 vCPUs (Intel Xeon), summing to 6 s.", "HSE06+SOC single point with band energies, 3 runs (22 atoms, 12 k-points, light settings): from 3.8 min (bands at 9 k-points) to 4.6 min (bands at 12 k-points) on 32 vCPUs (AMD EPYC), summing to 12 min.", "BoltzTraP2, band interpolation and Boltzmann transport, 3 runs (22 atoms, 48 bands): from 35 s to 48 s (both of those: 319 irreducible k-points) on 4 vCPUs (AMD EPYC), summing to 2.1 min.", "BoltzTraP2, band interpolation and search for valleys (22 atoms, 48 bands, 100 irreducible k-points): 4 s on 4 vCPUs (AMD EPYC).", "Together these used 9.9 vCPU-hours."]}}